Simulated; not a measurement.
{"formula": "Li6O(PO4)Br", "space_group": "F-43m", "property": "effective masses", "method": {"name": "r²SCAN without spin–orbit coupling or phonons, as the bare bands' conductivity masses, averaged over each edge's carriers at 300 K", "program": "The DFT code and BoltzTraP2 26.3.1", "known_error": "We have no test on bands as narrow as its holes', whose masses depend strongly on the functional, and whose real carriers often hop as small polarons, while in our tests the electrons' masses of 12 semiconductors were 8% off HSE06's."}, "notes": ["The distance to the next band is the least at one k-point, among the states within 0.1 eV of the edge.", "A density-of-states mass gives the effective density of states at 300 K, and can lie under the conductivity mass where a band isn't parabolic.", "Spin–orbit coupling splits a degenerate valence top, and in our tests on nine cubic crystals made the holes' density-of-states mass 1.8 times lighter.", "The remaining notes are on the crystal's structure and ground state.", "The gap in r²SCAN is typically 20 to 30% too narrow, by our tests."], "structure": {"cell": {"a": 8.271}, "sites": [["Li", "24f", 0.2329, 0, 0], ["P", "4c", 0.25, 0.25, 0.25], ["O", "4a", 0, 0, 0], ["O", "16e", 0.3579, 0.3579, 0.3579], ["Br", "4d", 0.75, 0.75, 0.75]], "relaxed_in": "r²SCAN", "starting_structure": "a calculated one from the Materials Project"}, "values": {"electron_mass_mₑ": 0.56, "electron_density_of_states_mass_mₑ": 0.55, "effective_density_of_conduction_states_at_300_K_per_cm3": 1e+19, "conduction_bottom_at": "Γ", "distance_to_the_next_conduction_band_eV": 2.21, "hole_mass_mₑ": 43, "hole_density_of_states_mass_mₑ": 37, "effective_density_of_valence_states_at_300_K_per_cm3": 5.8e+21, "valence_top_at": "Γ", "distance_to_the_next_valence_band_eV": 0.0}, "ground_state": {"method": "r²SCAN", "program": "dft", "energy_above_hull_meV_per_atom": 0, "magnetic_order": "none"}, "notes_on_the_results": {"notes": ["Three bands meet at the valence top."]}, "run_times": {"this_property": ["r²SCAN single point with band energies, 3 runs (13 atoms, 4×4×4 k-mesh): from 6 s (bands at 24 k-points) to 7 s (bands at 58 k-points) on 4 vCPUs (AMD EPYC), summing to 20 s.", "r²SCAN single point with band energies, 2 runs (13 atoms, 4×4×4 k-mesh, bands at 320 k-points): 7 to 12 s each on 16 vCPUs (AMD EPYC).", "BoltzTraP2, band interpolation and Boltzmann transport (13 atoms, 4 bands, 78 irreducible k-points): 6 s on 4 vCPUs (AMD EPYC).", "Together these used 6.8 vCPU-minutes."]}}